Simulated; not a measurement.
{"formula": "LiUN2", "space_group": "I4_1/amd", "property": "lattice thermal conductivity", "of": {"temperature_K": 600}, "method": {"name": "the phonons' Boltzmann equation with three-phonon, four-phonon and isotope scattering but none by spins, and wave-like tunnelling between branches, on forces from r²SCAN", "program": "The DFT code, phono3py 4.13 and FourPhonon 1.3, with our own scripts for the force constants", "known_error": "In our test of r²SCAN near 300 K on 7 crystals with such strongly damped phonons, it was typically a factor of 1.4 from the measured value, and mostly too low. None of those was a metal or a magnet, or held hydrogen."}, "notes": ["The conductivity is a mean over directions, for the perfect lattice as it is at 0 K, whether or not that survives to this temperature.", "The force constants were fitted to the forces in 82 randomly displaced supercells, with Born charges found by perturbation theory with PBEsol+U, on the crystal as relaxed in that, with a U of 4 eV on uranium.", "The forces are those of the antiferromagnetic state that was calculated, at 0 K. Heat that the spins carry is left out, and so is their scattering of phonons. That scattering would lower the lattice's part, above all where the spins are disordered. In our test at 300 K, MnF₂, MnO and MnTe, and NiO and Fe₂O₃ with a U, came out at 0.7 to 1.4 times their measured conductivities, but Cr₂O₃ at 3.4 times.", "The strongest bonds set the cubic forces' share, which says little of a loosely held atom.", "The carriers' medians are weighted by the heat that each mode carries, and that of the free path needn't be the product of the other two. These medians follow whichever modes still carry the heat, so more scattering can raise them.", "Branches are counted from the lowest at each wavevector.", "The phonons' mesh has 1,210 wavevectors, and a listed mode's share of the heat is that of all its equivalent wavevectors together. The modes nearest Γ also stand for the longer waves that the mesh misses, so their shares, and those of the lowest frequencies, depend on the mesh.", "Tunnelling between branches is in the conductivity, and is left out of the shares of the heat and of the medians.", "The heat capacity and the diffusivity too are the vibrations' alone.", "Wavevectors q are in the reciprocal axes of the conventional cell.", "The vibrations are calculated without spin–orbit coupling, which can shift them with such heavy atoms.", "The remaining notes are on the crystal's structure and ground state.", "A partly filled 5f shell has several states in r²SCAN, and a calculation can end in one that is up to 0.1 eV per atom above the lowest, with another gap and another ranking of the magnetic orders. In our tests against measurement, r²SCAN bound U₂N₃ too strongly, by 0.12 to 0.15 eV per atom, though it had UN's formation energy right.", "The ground state's moments on uranium are the spins alone, without the orbital moments that spin–orbit coupling brings. The real moments on uranium, and their order, may be quite different, or they may vanish.", "r²SCAN puts the filled 5f levels of uranium too high and the empty ones too low, so the real gap may be much wider than r²SCAN's.", "With spin–orbit coupling a gap in r²SCAN is usually too narrow, so it needn't be nearer the real one than the gap without.", "r²SCAN can choose the wrong magnetic order, or give one to a crystal that really has none."], "caution": "Some of these results are doubtful; see the notes after them.", "values": {"conductivity_W_per_m_K": 5.0, "conductivity_by_axis_W_per_m_K": {"a": 4.6, "b": 4.6, "c": 5.7}, "isotopically_pure_conductivity_W_per_m_K": 5.0, "conductivity_in_100_nm_grains_W_per_m_K": 3.3, "conductivity_by_axis_within_one_100_nm_grain_W_per_m_K": {"a": 3.3, "b": 3.3, "c": 3.2}, "frequency_below_which_heat_is_carried_in_100_nm_grains_cm-1": {"50%": 73, "90%": 401}, "percent_of_heat_by_the_lowest_three_branches_in_100_nm_grains": 75, "lattice_thermal_diffusivity_mm2_per_s": 1.7, "isochoric_heat_capacity_MJ_per_m3_K": 2.93, "heat_carriers": {"median_free_path_nm": 40, "median_speed_km_per_s": 2.7, "median_lifetime_ps": 11, "percent_of_heat_capacity_that_carries_half_the_heat": 0.47}, "frequency_below_which_heat_is_carried_cm-1": {"50%": 50, "90%": 205}, "percent_of_heat_by_frequency_cm-1": {"0 to 50": 50, "50 to 100": 30, "100 to 150": 8, "150 to 200": 2, "200 to 250": 1, "250 to 300": 1, "300 to 350": 1, "350 to 400": 1, "400 to 450": 2, "over 450": 5}, "percent_of_heat_by_branch": {"1": 30, "2": 31, "3": 23, "4": 2, "5": 3, "6": 1, "7 to 24": 10}, "modes_that_carry_the_most_heat": [{"branch": 2, "at": "q = (0, 0, 1/5)", "equivalent_wavevectors": 2, "frequency_cm-1": 17, "speed_km_per_s": 2.7, "lifetime_ps": 300, "percent_of_heat": 5.1}, {"branch": 1, "at": "q = (0, 0, 1/5)", "equivalent_wavevectors": 2, "frequency_cm-1": 17, "speed_km_per_s": 2.7, "lifetime_ps": 300, "percent_of_heat": 5.1}, {"branch": 1, "at": "q = (1/11, 0, 0)", "equivalent_wavevectors": 4, "frequency_cm-1": 18, "speed_km_per_s": 2.7, "lifetime_ps": 120, "percent_of_heat": 4.8}, {"branch": 2, "at": "q = (1/11, 0, 1/5)", "equivalent_wavevectors": 8, "frequency_cm-1": 29, "speed_km_per_s": 3.1, "lifetime_ps": 52, "percent_of_heat": 4.4}, {"branch": 3, "at": "q = (1/11, 0, 1/5)", "equivalent_wavevectors": 8, "frequency_cm-1": 49, "speed_km_per_s": 5.2, "lifetime_ps": 15, "percent_of_heat": 3.7}, {"branch": 3, "at": "q = (0, 0, 1/5)", "equivalent_wavevectors": 2, "frequency_cm-1": 33, "speed_km_per_s": 5.4, "lifetime_ps": 57, "percent_of_heat": 3.7}, {"branch": 2, "at": "q = (1/11, 0, 0)", "equivalent_wavevectors": 4, "frequency_cm-1": 24, "speed_km_per_s": 3.4, "lifetime_ps": 56, "percent_of_heat": 3.5}, {"branch": 3, "at": "q = (1/11, 0, 0)", "equivalent_wavevectors": 4, "frequency_cm-1": 37, "speed_km_per_s": 5.2, "lifetime_ps": 16, "percent_of_heat": 2.3}], "heat_capacity_weighted_anharmonic_linewidth_percent_of_frequency": 6.4, "that_linewidth_without_four_phonon_scattering_percent": 4.2, "cubic_forces_at_classical_thermal_displacements_percent_of_harmonic": 18, "four_phonon_percent_of_heat_carrying_phonons_scattering": 7, "tunnelling_percent_of_conductivity": 8}, "structure": {"origin_choice": 2, "cell": {"a": 4.39, "c": 11.083}, "sites": [["Li", "4a", 0, 0.75, 0.125], ["U", "4b", 0, 0.25, 0.375], ["N", "8e", 0, 0.25, 0.167]], "relaxed_in": "r²SCAN", "starting_structure": "a measured one from the Crystallography Open Database"}, "ground_state": {"method": "r²SCAN", "program": "dft", "energy_above_hull_meV_per_atom": 0, "magnetic_order": "antiferromagnetic"}, "notes_on_the_results": {"notes": ["Those differ slightly, which adds to the error of any difference between the runs, and can by itself fail a check.", "The conductivity would be 9% higher without four-phonon scattering, and unchanged in the relaxation-time approximation.", "Our own correction for the longest sound waves, which phono3py's mesh samples poorly, gives 14% of the conductivity.", "The grains' walls are taken to scatter every phonon. The conductivity in grains includes 0.41 W/(m K) of tunnelling, which was calculated again with the walls' scattering added to the modes' widths. The values by axis within one grain include tunnelling.", "Tunnelling isn't calculated again for the mean values without four-phonon scattering and with one isotope of each element, but is held at 0.41 W/(m K).", "By the fitted force constants, the lowest optical mode at Γ is 130 cm⁻¹, moving the atoms mostly perpendicular to c, with 96% of its kinetic energy on U; and the lowest mode of the waves that double the cell, at the zone-boundary point q = (0, 0, 1), is 61 cm⁻¹, moving the atoms mostly perpendicular to c, with 91% of its kinetic energy on U. A mode can be low because its atoms are heavy, so these shares needn't show which atom is held most loosely.", "At 600 K its phonons are strongly damped. Heat then also shifts their frequencies, which is left out, and can change the value by a third or more.", "A separate calculation of its harmonic spectrum, by frozen waves, found no imaginary mode at its own wavevectors."]}, "run_times": {"this_property": ["Drawing of randomly displaced supercells: 1 s on 4 vCPUs (Intel Xeon).", "r²SCAN single point, 77 runs (spin-polarised): from 10 s (32 atoms, 12 k-points) to 39 s (40 atoms, 36 k-points) on 16 vCPUs (AMD EPYC), summing to 23 min.", "r²SCAN single point, 14 runs (24 atoms, spin-polarised): from 28 s (16 k-points) to 48 s (18 k-points) on 4 vCPUs (AMD EPYC), summing to 7.7 min.", "r²SCAN single point, 2 runs (24 atoms, 18 k-points, spin-polarised): 1.9 min each on 4 vCPUs (AMD EPYC).", "r²SCAN single point (40 atoms, 12 k-points, spin-polarised): 1.9 min on 16 vCPUs (AMD EPYC).", "PBEsol+U single point, 5 runs (8 atoms, spin-polarised): from 6 s (75 k-points, light settings) to 27 s (400 k-points) on 4 vCPUs (AMD EPYC), summing to 60 s.", "PBEsol+U search for the lowest filling of the orbitals, 2 runs (8 atoms, 32 k-points, spin-polarised, light settings): 5 to 6 s each on 4 vCPUs (AMD EPYC).", "PBEsol+U relaxation (8 atoms, 100 k-points, spin-polarised, 6 steps): 45 s on 4 vCPUs (AMD EPYC).", "PBEsol+U single point with band energies, 2 runs (8 atoms, 400 k-points, spin-polarised): 22 s (bands at 21 k-points) and 28 s (bands at 61 k-points) on 4 vCPUs (AMD EPYC).", "PBEsol+U DFPT permittivity and Born charges with their ground state (8 atoms, 147 k-points, 256-point k-mesh for the field's response in a reduced basis, 640-point k-mesh for the sum of the electric susceptibility, spin-polarised): 4.5 min on 4 vCPUs (AMD EPYC).", "phono3py and FourPhonon, phonon Boltzmann transport with three-phonon scattering and randomly sampled four-phonon processes, after a fit of force constants to given forces (8 atoms, 1,210 three-phonon q-points): 3.6 min on 16 vCPUs (Intel Xeon).", "Together these used 8.8 vCPU-hours."]}}